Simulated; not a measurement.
{"formula": "Zr2Co2Ni", "space_group": "C2/c", "property": "magnetic ground state among collinear orders", "method": {"name": "r²SCAN", "program": "dft", "known_error": "On metals of V to Ni other than oxides and halides in our tests, it told rightly whether a magnet has a net moment or is an antiferromagnet in 82 of 96, made strong magnets' net moments 14% too large on average, and gave moments to 13 of 22 that have no magnetic order. Its competing phases and elements may have used any of our builds. Put on one zero, their energies agreed within 0.13 meV per atom in nine of ten, but about one magnetic run in fifty ended in another state."}, "notes": ["The moments are spins alone, and a site's is that within a sphere whose radius is about 0.4 of its atom's shortest bond.", "r²SCAN puts the magnetic metals Cr, Fe and Co too low in energy beside many of their compounds, so one that has been made can seem unstable, most of all where that element is among its competing phases.", "Plain r²SCAN's moments in the antiferromagnetic metals that we tested were about right where the measured ones are large, but 1 to 2 μB too high where those are about 2 μB or less. Plain r²SCAN also gives moments, small or large, to many metals that have no magnetic order."], "caution": "Some of these results are doubtful; see the notes after them.", "values": {"magnetic_order": "antiferromagnetic", "kind_of_order_is_decided_in_this_method": true, "net_moment_μB_per_formula_unit": 0.0, "site_moments_μB": {"Zr": [0.04, -0.04], "Co": [0.85, -0.85]}, "list_of_orders": [{"order": "the ground state's order (spins opposed in none of the Co–Co pairs at 2.27 Å, all at 2.72 Å, all at 3.78 Å and none at 3.88 Å)", "energy_meV_per_magnetic_atom": -1.6}, {"order": "parallel spins", "energy_meV_per_magnetic_atom": 0}, {"order": "spins opposed in none of the Co–Co pairs at 2.27 Å, none at 2.72 Å, all at 3.78 Å and all at 3.88 Å", "energy_meV_per_magnetic_atom": 7.8}, {"order": "spins opposed in 1/4 of the Co–Co pairs at 2.27 Å, 1/4 at 2.72 Å, half at 3.78 Å and 1/4 at 3.88 Å", "energy_meV_per_magnetic_atom": 9.7}]}, "structure": {"cell": {"a": 8.676, "b": 4.907, "c": 7.318, "beta": 105.98}, "sites": [["Zr", "8f", 0.1475, 0.1424, 0.1508], ["Co", "8f", 0.1349, 0.3622, 0.5024], ["Ni", "4e", 0, 0.6806, 0.25]], "relaxed_in": "r²SCAN", "starting_structure": "a calculated one from the Alexandria database"}, "ground_state": {"method": "r²SCAN", "program": "dft", "energy_above_hull_meV_per_atom": 143}, "notes_on_the_results": {"notes": ["By their coarse meshes of k-points, the list's energies can be several meV off.", "Spins are parallel out to 2.29 Å, and opposed in all of the Co–Co pairs at 2.70 Å and in all at 3.79 Å. The spins form (100) layers 1.9 to 2.3 Å apart, two up and two down.", "This is the lowest state found from 12 collinear starts. The list's distances and energies, per Co, are from rougher runs with fewer k-points, on the structure relaxed from parallel spins. With the two compared states relaxed and with the full k-points, this state lies 5.1 meV per Co below parallel spins. The list leaves out further states, from +13.3 up."]}}